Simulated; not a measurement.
{"material": "amorphous SiO₂/largely crystalline HfO₂ with an oxide layer of 50% Pb and 50% Ti", "family": "dipole layers between amorphous silica and largely crystalline hafnia", "design": {"dopant": "Ti", "codopant": "Pb", "share": 50}, "added_cations_1e14_per_cm2": {"Pb": 3.63, "Ti": 3.63}, "method": "Learned potentials made this structure. NEP89 quenched the two films, and PET-MAD relaxed them, and then, with every mass set to 25 u, melted the middle of the stack at 5000 K, held it at 3200 K for 4.5 ps, cooled it to 1400 K in 9 ps and then to 100 K, and relaxed it. r²SCAN at 500 eV (PAW, Γ point, dipole correction) then relaxed it for up to 12 steps, towards 0.12 eV/Å. Atoms tagged 0 stayed where the potentials put them, and those tagged 2 moved as one body. The undoped stacks' and crystalline oxides' values were calculated beforehand in the DFT code, with the same PAW files. A threshold shift is the vacuum step of a blank, which is the same stack with a layer of HfO₂, less this stack's.", "check_against_measurements": "This method missed its check: for six elements, differences between mean shifts were 0.32 V off, where 0.25 was allowed and predicting no change gives 0.44. That supports a large change's direction, and not its size. The other quantities are unchecked. No measured shift was compared for Pb. Measured with Ti alone, in other stacks: about +0.25 V for 1 nm of its oxide (Maeng et al., Applied Physics Letters 96, 082905, 2010).", "limits": "There is no silicon channel, gate metal or fixed charge, and the layer was put at the interface by hand. The potentials have no explicit long-range electrostatics. PET-MAD's energies favour large dipoles more than r²SCAN's do, so it probably exaggerates differences between layers. The slab's free faces can set its gap. The melt's height is fixed by an assumed volume for each oxide, which the added thickness mostly repeats.", "note": "This is one small glass. Its step scatters from glass to glass by 0.6 to 1.2 V, depending on the layer, so only the mean of many is a prediction. A state's shares are as the DFT code divides it among the atoms, and another division would give other shares.", "zero_of_the_shifts": "The blank only adds HfO₂ to HfO₂, which should shift nothing, yet its vacuum step lies 0.26 ± 0.05 V from that of the stack with no layer, for an unknown cause. So the zero of these shifts is unsure by about that much, and those from the blank were mostly more negative than the measured ones.", "threshold_shift_of_all_cells_V": {"mean": -0.456, "standard_error": 0.061, "cells": 127, "mean_from_the_stack_with_no_layer": -0.196}, "r2SCAN": {"vacuum_step_hafnia_less_silica_eV": 0.311, "slab_gap_eV": 2.554, "highest_filled_state_shares": {"O": 0.95, "Si": 0.0, "Hf": 0.05, "Pb": 0.0, "Ti": 0.0}, "lowest_empty_state_shares": {"O": 0.21, "Si": 0.04, "Hf": 0.0, "Pb": 0.0, "Ti": 0.75}, "threshold_shift_V": -1.951, "largest_force_left_eV_per_angstrom": 0.08, "dopants": {"Pb": {"effective_coordination_number": 4.52, "oxygen_bond_angstrom": 2.453, "share_of_its_oxygens_on_Si": 0.26, "share_of_its_oxygens_on_Hf": 0.74}, "Ti": {"effective_coordination_number": 3.64, "oxygen_bond_angstrom": 1.805, "share_of_its_oxygens_on_Si": 0.53, "share_of_its_oxygens_on_Hf": 0.4}}, "Si_O_Si_bridges": 41, "oxygens_on_one_Si": 14, "O_O_bonds": 0}, "HSE06_on_that_structure": {"vacuum_step_hafnia_less_silica_eV": 0.29, "slab_gap_eV": 3.755}, "structure_from_the_learned_potentials": {"cell_angstrom": [10.5, 10.5, 29.0], "elements": "O O Si O Si O Si O O O O Si O Si O O Si O O O O O O Si O O O O Si O O O Si Si Si O O Si O O Si O Si O O Si Si O O Si O Si Si O Si Si O O O O O O O O O O O Si O O Si Si O O Hf Hf O O O Hf Hf O O O O Hf Hf O Hf O Hf Hf O O O O O O O Hf Hf O O O O O O O O O Hf Hf O O O Hf Hf O O Hf O Hf O O O O Hf O Hf Hf O Hf Hf O O O O O Hf O Hf O O O O O Pb O O Ti Pb Ti O O Pb O Ti O Ti O O O Pb O", "tags": "00001100111011010101000000110000100001011011001110101111010001100100101011122122111212212221211121221111211112211212122221222111222112221212122111111111111111111111", "positions_angstrom": [[2.664, 7.051, 7.361], [5.564, 3.476, 7.832], [6.219, 0.589, 6.862], [2.446, 10.055, 8.772], [5.802, 4.139, 11.098], [7.281, 9.912, 10.026], [6.163, 3.412, 6.332], [1.375, 8.033, 5.328], [2.93, 8.552, 11.975], [5.436, 5.602, 11.746], [9.452, 8.804, 11.936], [8.824, 4.387, 7.15], [9.353, 7.132, 9.702], [7.945, 3.172, 11.099], [7.292, 1.156, 7.974], [3.583, 6.522, 16.051], [5.41, 6.345, 5.838], [3.804, 7.201, 9.678], [6.736, 7.254, 5.529], [10.266, 1.133, 11.757], [0.376, 8.959, 7.58], [8.032, 5.595, 7.83], [9.531, 3.603, 8.39], [0.558, 3.048, 8.412], [3.46, 4.846, 8.411], [6.916, 9.828, 6.128], [7.34, 0.09, 12.534], [8.221, 1.834, 10.291], [0.179, 8.973, 5.981], [4.008, 6.889, 5.144], [3.392, 2.081, 8.432], [5.607, 4.732, 5.515], [2.274, 5.918, 15.226], [7.649, 8.38, 6.32], [3.836, 6.4, 8.288], [9.908, 4.815, 6.009], [5.872, 1.86, 5.865], [1.14, 1.937, 11.458], [5.21, 6.528, 7.437], [0.865, 8.75, 10.177], [1.56, 2.939, 14.485], [7.77, 8.082, 7.93], [6.565, 6.795, 11.492], [6.776, 6.824, 9.904], [9.162, 8.438, 5.682], [3.307, 0.58, 7.81], [7.993, 6.831, 8.874], [9.648, 5.482, 14.302], [5.18, 5.229, 18.069], [0.934, 4.253, 5.904], [2.274, 0.788, 11.224], [4.21, 3.451, 8.696], [8.132, 0.582, 9.285], [9.209, 3.805, 11.858], [0.629, 9.744, 8.918], [6.429, 9.812, 11.431], [0.987, 2.714, 5.282], [4.554, 3.505, 10.306], [1.383, 4.032, 7.433], [1.86, 5.415, 5.271], [4.829, 0.07, 7.558], [1.0, 2.804, 9.995], [9.697, 0.026, 9.162], [2.594, 0.757, 6.355], [7.766, 3.491, 6.35], [1.506, 2.824, 12.805], [0.278, 0.039, 5.475], [2.464, 6.873, 5.741], [6.166, 8.275, 11.97], [0.528, 1.597, 7.664], [10.192, 7.831, 10.903], [1.073, 1.298, 6.134], [2.28, 3.684, 19.733], [0.085, 2.982, 15.17], [9.059, 1.444, 19.526], [2.426, 8.607, 23.435], [0.956, 8.61, 22.041], [2.314, 4.323, 14.881], [8.926, 8.618, 21.834], [2.428, 1.605, 23.434], [1.934, 7.806, 17.569], [3.697, 8.315, 18.489], [5.798, 10.056, 17.955], [1.28, 10.358, 23.856], [7.337, 7.705, 19.08], [2.427, 5.103, 23.432], [10.344, 3.356, 22.319], [2.299, 6.713, 13.826], [7.68, 5.109, 23.419], [3.725, 6.856, 23.805], [5.09, 6.858, 22.329], [1.781, 1.725, 20.038], [3.724, 10.356, 23.81], [9.992, 1.416, 17.757], [0.282, 0.278, 20.194], [7.706, 0.264, 15.958], [8.927, 1.608, 21.837], [5.656, 4.798, 14.893], [0.959, 5.106, 22.036], [5.088, 10.357, 22.332], [9.276, 4.727, 16.147], [5.021, 6.715, 20.259], [5.11, 10.467, 20.261], [2.85, 0.998, 18.592], [3.672, 8.611, 21.849], [7.312, 2.276, 19.022], [10.152, 6.695, 20.224], [4.938, 3.328, 20.131], [4.834, 2.055, 17.199], [6.202, 8.609, 22.036], [5.091, 3.356, 22.329], [3.905, 5.088, 19.619], [8.162, 3.065, 15.911], [6.204, 1.606, 22.042], [9.819, 0.238, 14.305], [10.345, 6.858, 22.318], [5.338, 8.64, 19.43], [8.977, 6.861, 23.787], [6.534, 10.355, 23.854], [7.679, 8.609, 23.421], [8.93, 5.11, 21.834], [0.61, 5.008, 19.537], [1.28, 3.358, 23.856], [8.975, 10.36, 23.797], [3.676, 1.604, 21.848], [1.089, 6.383, 16.241], [9.331, 1.421, 15.938], [10.431, 3.062, 20.196], [7.682, 1.606, 23.425], [10.342, 10.36, 22.322], [3.724, 3.353, 23.805], [5.68, 6.059, 16.291], [9.161, 8.46, 19.534], [6.204, 5.109, 22.035], [6.535, 3.361, 23.85], [1.282, 6.855, 23.85], [0.172, 8.424, 18.231], [8.975, 3.359, 23.79], [3.298, 0.707, 16.607], [3.676, 5.104, 21.849], [5.474, 1.643, 19.034], [0.958, 1.609, 22.04], [6.536, 6.859, 23.849], [8.243, 10.187, 19.588], [6.049, 8.003, 15.793], [10.067, 4.672, 17.954], [3.714, 8.504, 14.417], [2.387, 1.735, 15.188], [7.892, 6.323, 12.277], [6.251, 9.762, 16.243], [2.755, 6.186, 11.593], [9.446, 5.496, 12.595], [4.825, 0.041, 15.418], [2.436, 9.369, 16.306], [7.331, 5.346, 19.195], [7.148, 4.254, 10.147], [3.202, 9.749, 10.803], [6.582, 3.082, 12.104], [9.224, 10.469, 12.697], [4.926, 10.332, 11.075], [7.686, 5.696, 16.8], [0.269, 6.549, 11.718], [5.987, 2.649, 15.048], [2.212, 6.091, 18.922]]}, "structure_after_r2SCAN": {"cell_angstrom": [10.5, 10.5, 29.0], "elements": "O O Si O Si O Si O O O O Si O Si O O Si O O O O O O Si O O O O Si O O O Si Si Si O O Si O O Si O Si O O Si Si O O Si O Si Si O Si Si O O O O O O O O O O O Si O O Si Si O O Hf Hf O O O Hf Hf O O O O Hf Hf O Hf O Hf Hf O O O O O O O Hf Hf O O O O O O O O O Hf Hf O O O Hf Hf O O Hf O Hf O O O O Hf O Hf Hf O Hf Hf O O O O O Hf O Hf O O O O O Pb O O Ti Pb Ti O O Pb O Ti O Ti O O O Pb O", "tags": "00001100111011010101000000110000100001011011001110101111010001100100101011122122111212212221211121221111211112211212122221222111222112221212122111111111111111111111", "positions_angstrom": [[2.664, 7.051, 7.361], [5.564, 3.476, 7.832], [6.219, 0.589, 6.862], [2.446, 10.055, 8.772], [5.83, 4.083, 11.105], [7.26, 9.87, 9.995], [6.163, 3.412, 6.332], [1.375, 8.033, 5.328], [2.88, 8.331, 12.007], [5.483, 5.552, 11.747], [9.421, 8.695, 11.812], [8.824, 4.387, 7.15], [9.422, 7.042, 9.621], [7.962, 3.106, 11.08], [7.292, 1.156, 7.974], [3.729, 6.022, 15.97], [5.41, 6.345, 5.838], [3.796, 7.279, 9.641], [6.736, 7.254, 5.529], [10.274, 1.019, 11.652], [0.376, 8.959, 7.58], [8.032, 5.595, 7.83], [9.531, 3.603, 8.39], [0.558, 3.048, 8.412], [3.46, 4.846, 8.411], [6.916, 9.828, 6.128], [7.346, 0.033, 12.497], [8.232, 1.781, 10.262], [0.179, 8.973, 5.981], [4.008, 6.889, 5.144], [3.392, 2.081, 8.432], [5.607, 4.732, 5.515], [2.467, 5.345, 15.136], [7.649, 8.38, 6.32], [3.836, 6.4, 8.288], [9.908, 4.815, 6.009], [5.872, 1.86, 5.865], [1.198, 1.738, 11.375], [5.21, 6.528, 7.437], [0.911, 8.666, 10.131], [1.735, 2.483, 14.412], [7.77, 8.082, 7.93], [6.636, 6.724, 11.514], [6.825, 6.799, 9.921], [9.162, 8.438, 5.682], [3.307, 0.58, 7.81], [8.014, 6.825, 8.866], [9.775, 5.246, 14.229], [5.382, 4.588, 17.886], [0.934, 4.253, 5.904], [2.256, 0.537, 11.098], [4.21, 3.451, 8.696], [8.137, 0.529, 9.272], [9.254, 3.704, 11.808], [0.661, 9.727, 8.924], [6.43, 9.731, 11.415], [0.987, 2.714, 5.282], [4.57, 3.486, 10.299], [1.383, 4.032, 7.433], [1.86, 5.415, 5.271], [4.829, 0.07, 7.558], [1.039, 2.733, 9.973], [9.701, -0.026, 9.148], [2.594, 0.757, 6.355], [7.766, 3.491, 6.35], [1.636, 2.538, 12.738], [0.278, 0.039, 5.475], [2.464, 6.873, 5.741], [6.244, 8.199, 11.999], [0.528, 1.597, 7.664], [10.239, 7.735, 10.839], [1.073, 1.298, 6.134], [2.499, 2.995, 19.549], [0.273, 2.627, 15.11], [9.235, 0.774, 19.389], [2.603, 7.918, 23.268], [1.133, 7.92, 21.874], [2.639, 3.758, 14.839], [9.104, 7.929, 21.667], [2.605, 0.916, 23.267], [2.244, 7.15, 17.455], [4.033, 7.637, 18.294], [6.082, 9.44, 17.805], [1.458, 9.669, 23.688], [7.619, 7.045, 18.963], [2.604, 4.414, 23.265], [10.521, 2.667, 22.152], [2.414, 6.142, 13.735], [7.858, 4.419, 23.252], [3.902, 6.166, 23.638], [5.267, 6.168, 22.162], [1.971, 1.063, 19.896], [3.901, 9.667, 23.643], [10.163, 0.831, 17.607], [0.438, -0.436, 20.038], [7.836, -0.123, 15.756], [9.104, 0.918, 21.67], [5.818, 4.354, 14.78], [1.136, 4.416, 21.869], [5.265, 9.668, 22.164], [9.529, 4.337, 16.051], [5.258, 6.038, 20.09], [5.314, 9.788, 20.093], [2.974, 0.321, 18.42], [3.85, 7.922, 21.682], [7.508, 1.616, 18.859], [10.364, 6.028, 20.068], [5.141, 2.646, 19.968], [4.976, 1.423, 17.081], [6.38, 7.919, 21.868], [5.268, 2.667, 22.162], [4.137, 4.41, 19.447], [8.339, 2.69, 15.775], [6.382, 0.916, 21.875], [9.98, -0.032, 14.151], [10.523, 6.168, 22.15], [5.656, 7.971, 19.288], [9.155, 6.171, 23.62], [6.712, 9.666, 23.686], [7.857, 7.919, 23.254], [9.108, 4.42, 21.667], [0.837, 4.345, 19.419], [1.457, 2.668, 23.688], [9.153, 9.671, 23.63], [3.854, 0.915, 21.681], [1.239, 5.705, 16.139], [9.458, 1.038, 15.83], [10.643, 2.378, 20.031], [7.859, 0.917, 23.258], [10.519, 9.671, 22.155], [3.902, 2.663, 23.638], [5.903, 5.567, 16.199], [9.454, 7.843, 19.403], [6.382, 4.419, 21.868], [6.712, 2.671, 23.683], [1.46, 6.165, 23.683], [0.481, 7.768, 18.115], [9.152, 2.67, 23.623], [3.415, 0.144, 16.447], [3.854, 4.414, 21.681], [5.684, 0.967, 18.888], [1.136, 0.919, 21.873], [6.714, 6.17, 23.681], [8.417, 9.517, 19.392], [6.245, 7.51, 15.608], [10.207, 4.09, 17.879], [3.951, 7.985, 14.348], [2.465, 1.176, 15.035], [7.96, 6.222, 12.277], [6.443, 9.272, 16.07], [2.728, 5.983, 11.536], [9.525, 5.376, 12.556], [4.968, -0.497, 15.265], [2.66, 8.761, 16.162], [7.578, 4.711, 19.096], [7.165, 4.203, 10.139], [3.21, 9.44, 10.761], [6.604, 3.0, 12.08], [9.243, 10.352, 12.593], [4.894, 10.146, 11.069], [7.9, 5.251, 16.669], [0.332, 6.469, 11.66], [6.143, 2.193, 14.969], [2.437, 5.426, 18.78]]}, "run_times": ["melt and quench of 2 cells with the learned potential PET-MAD, 64 runs (164 atoms): 3,334 to 6,077 s each on 4 vCPUs (AMD EPYC).", "r²SCAN relaxation, 127 runs (164 atoms): 115 to 1,108 s each on 16 vCPUs (AMD EPYC, Intel Xeon).", "HSE06 single point, 4 runs (164 atoms): 477 to 693 s each on 16 vCPUs (AMD EPYC)."]}